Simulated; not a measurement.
{"formula": "LaRhO3", "space_group": "Pnma", "property": "relaxed structure and ground state", "method": {"name": "r²SCANh", "program": "dft", "in_general": "The crystal is relaxed with density functional theory in a plane-wave PAW code, using r²SCANh, a hybrid of r²SCAN with a tenth of exact exchange, with spin. DFT starts from a learned potential's guess (PET-MAD or PET-OMat) where that lies near the starting structure, and from the starting structure too where the guess goes far. A few collinear magnetic orders are tried wherever a moment survives, and the relaxation keeps the starting symmetry unless such an order lowers it. All this is at 0 K, for perfectly ordered crystals, without zero-point energy, spin–orbit coupling, a Hubbard U or long-range dispersion forces. Here r²SCAN relaxes each crystal first and searches its magnetic orders. r²SCANh then relaxes it again on a coarser k-mesh, and its energy is corrected to the usual mesh by the change that r²SCAN shows between the two. That leaves an error of about 2 meV per atom in an insulator, and up to 20 in a metal. Where both functionals give a crystal no moments and a gap of over 0.15 eV, and r²SCAN shows that the coarser mesh displaces its structure, that is corrected in the same way."}, "structure": {"cell": {"a": 5.711, "b": 7.888, "c": 5.516}, "sites": [["La", "4c", 0.0585, 0.25, 0.4857], ["Rh", "4a", 0, 0, 0], ["O", "4c", 0.4766, 0.25, 0.5946], ["O", "8d", 0.2016, 0.5488, 0.6974]], "relaxed_in": "r²SCANh", "starting_structure": "a measured one from the Crystallography Open Database", "before_relaxation": {"space_group": "Pnma", "cell": {"a": 5.7, "b": 7.897, "c": 5.524}, "sites": [["La", "4c", 0.057, 0.25, 0.486], ["Rh", "4a", 0, 0, 0], ["O", "4c", 0.4796, 0.25, 0.5918], ["O", "8d", 0.2022, 0.5475, 0.697]]}}, "values": {"volume_Å3_per_atom": 12.42, "density_g_per_cm3": 7.75, "formation_energy_eV_per_atom": -2.445, "band_gap_eV": 1.73, "least_direct_gap_eV": 1.73, "magnetic_order": "none"}, "measured": ["Measured at 294 K: a = 5.700 Å, b = 7.897 Å and c = 5.524 Å (Macquart et al., Crystal Growth & Design, 2006; COD 4511446). The relaxed volume is 0.1% smaller. In the measured cell, the relaxed fractional coordinates put every atom within 0.03 Å of its measured place."], "notes_on_the_results": {"notes": ["Relaxed LaRhO₃: space group Pnma, 20 atoms in the primitive cell, 12.42 Å³ per atom, 7.75 g/cm³", "Neighbours: La has 8 O at 2.36 to 2.75 Å [1 more O at 3.23 Å]. Rh has 6 O (2 at 2.04 and 4 at 2.06 Å) [RhO₆ octahedron]. O1 has 2 Rh at 2.04 Å (149° apart) and 2 La at 2.36 and 2.46 Å. O2 has 2 Rh at 2.06 Å (149° apart) and 3 La (1 at 2.40, 1 at 2.63 and 1 at 2.75 Å). The shortest La–Rh distance is 3.20 Å, La–La 3.86 Å and Rh–Rh 3.94 Å.", "Formation energy: −2.445 eV per atom, from double hcp La (space group P6_3/mmc), fcc Rh (space group Fm-3m) and O₂ molecules.", "Magnetism: no moments. No lower state with moments came from a search in r²SCAN, or from a start with high spins in r²SCANh.", "r²SCAN had relaxed the crystal to 12.54 Å³ per atom.", "Band gap (r²SCANh): 1.73 eV, direct, at Γ. On this structure r²SCAN's gap is 0.85 eV, and direct."]}, "run_times": {"this_calculation": ["r²SCAN single point, 5 runs (20 atoms): from 15 s (36 k-points, spin-polarised) to 43 s (192 k-points) on 4 vCPUs, summing to 2.0 min.", "r²SCAN relaxation (20 atoms, 72 k-points, 5 steps): 9 s on 16 vCPUs (AMD EPYC).", "r²SCANh single point, 3 runs (20 atoms): from 18 s (64 k-points) to 47 s (32 k-points, spin-polarised) on 16 vCPUs (AMD EPYC), summing to 1.8 min.", "r²SCANh single point, 2 runs (20 atoms, 32 k-points): 75 s and 3.3 min (spin-polarised) on 16 vCPUs (AMD EPYC).", "PBEsol+U single point (20 atoms, 18 k-points, spin-polarised): 18 s on 4 vCPUs (Intel Xeon).", "r²SCANh relaxation (20 atoms, 32 k-points, 5 steps): 67 s on 16 vCPUs (AMD EPYC).", "r²SCAN single point with band energies (20 atoms, 96 k-points, bands at 116 k-points): 11 s on 16 vCPUs (AMD EPYC).", "r²SCAN single point with band energies (20 atoms, 96 k-points, bands at 5 k-points): 29 s on 4 vCPUs (Intel Xeon).", "r²SCANh single point with band energies (20 atoms, 64 k-points, bands at 1 k-point): 43 s on 16 vCPUs (AMD EPYC).", "Together these used 2.5 vCPU-hours."]}}